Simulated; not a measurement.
{"formula": "Fe2CrTi3(PO4)6", "space_group": "P1", "property": "magnetic ground state among collinear orders", "method": {"name": "r²SCAN+U (U = 2.5 eV on Fe, 1 eV on Cr and 1.4 eV on Ti)", "program": "dft", "known_error": "On oxides and halides with a U in our tests, it told rightly whether a magnet has a net moment or is an antiferromagnet in 158 of 184, missed measured ordered moments by 0.3 μB on average, and gave an order to 10 of 11 that really have none. Its competing phases and elements may have used one too. Put on one zero, their energies agreed within 0.13 meV per atom in nine of ten, but about one magnetic run in fifty ended in another state."}, "notes": ["The moments are spins alone, and a site's is that within a sphere whose radius is about 0.4 of its atom's shortest bond.", "A label such as Fe1 counts that element's sites, in the structure's order.", "In our tests on oxides, the gap in r²SCAN with a U missed measured ones by 0.5 eV on average, and was about as often too wide as too narrow.", "With a U, an order of the d orbitals can distort a crystal far more than it really does."], "caution": "Some of these results are doubtful; see the notes after them.", "values": {"magnetic_order": "ferrimagnetic", "kind_of_order_is_decided_in_this_method": false, "net_moment_μB_per_formula_unit": 4.0, "magnetisation_T": 0.11, "site_moments_μB": {"Fe1": 3.55, "Fe2": 3.52, "Cr": -2.4, "Ti1": -0.05, "Ti2": -0.65}, "list_of_orders": [{"order": "spins opposed in all of the Cr–Fe2 pairs at 2.90 Å, none of the Fe1–Ti2 pairs at 4.98 Å and all of the Fe1–Fe2 pairs at 6.00 Å", "energy_meV_per_magnetic_atom": -1.5}, {"order": "spins opposed in all of the Cr–Fe2 pairs at 2.90 Å, 2/3 of the Fe1–Ti2 pairs at 4.98 Å and half of the Fe1–Fe2 pairs at 6.00 Å", "energy_meV_per_magnetic_atom": -1.4}, {"order": "spins opposed in all of the Cr–Fe2 pairs at 2.90 Å, 1/3 of the Fe1–Ti2 pairs at 4.98 Å and half of the Fe1–Fe2 pairs at 6.00 Å", "energy_meV_per_magnetic_atom": -1.3}, {"order": "the ground state's order (spins opposed in all of the Cr–Fe2 pairs at 2.90 Å, all of the Fe1–Ti2 pairs at 4.98 Å and none of the Fe1–Fe2 pairs at 6.00 Å)", "energy_meV_per_magnetic_atom": -1.3}, {"order": "parallel spins", "energy_meV_per_magnetic_atom": 0}]}, "structure": {"cell": {"a": 8.428, "b": 8.503, "c": 8.503, "alpha": 60.65, "beta": 60.88, "gamma": 60.9}, "sites": [["Fe", "1a", 0, 0, 0], ["Fe", "1a", 0.4968, 0.4983, 0.4992], ["Cr", "1a", 0.639, 0.6397, 0.64], ["Ti", "1a", 0.1444, 0.1458, 0.1462], ["Ti", "1a", 0.3585, 0.3583, 0.3572], ["Ti", "1a", 0.8554, 0.8542, 0.8538], ["P", "1a", 0.0376, 0.4564, 0.7521], ["P", "1a", 0.2523, 0.9543, 0.5466], ["P", "1a", 0.4543, 0.7526, 0.0346], ["P", "1a", 0.5479, 0.2516, 0.9554], ["P", "1a", 0.7521, 0.0359, 0.4549], ["P", "1a", 0.9526, 0.5455, 0.2528], ["O", "1a", 0.0049, 0.3827, 0.1853], ["O", "1a", 0.0605, 0.2615, 0.9148], ["O", "1a", 0.0888, 0.9327, 0.7415], ["O", "1a", 0.1083, 0.5122, 0.316], ["O", "1a", 0.1838, 0.0055, 0.3839], ["O", "1a", 0.2344, 0.4503, 0.593], ["O", "1a", 0.2564, 0.9138, 0.0589], ["O", "1a", 0.3135, 0.1108, 0.5128], ["O", "1a", 0.3854, 0.1817, 0.0067], ["O", "1a", 0.4106, 0.7594, 0.5555], ["O", "1a", 0.4498, 0.5923, 0.2282], ["O", "1a", 0.4885, 0.6949, 0.8766], ["O", "1a", 0.5137, 0.3123, 0.1116], ["O", "1a", 0.5535, 0.4116, 0.7617], ["O", "1a", 0.5932, 0.2305, 0.4472], ["O", "1a", 0.6129, 0.8266, 0.9857], ["O", "1a", 0.6943, 0.8776, 0.4881], ["O", "1a", 0.7444, 0.0887, 0.935], ["O", "1a", 0.7559, 0.5526, 0.4115], ["O", "1a", 0.8243, 0.9867, 0.6143], ["O", "1a", 0.8804, 0.4901, 0.6915], ["O", "1a", 0.9142, 0.0617, 0.2588], ["O", "1a", 0.9334, 0.7391, 0.0884], ["O", "1a", 0.9881, 0.6153, 0.8235]], "relaxed_in": "r²SCAN+U (U = 2.5 eV on Fe, 1 eV on Cr and 1.4 eV on Ti)", "starting_structure": "a calculated one from the Materials Project"}, "ground_state": {"method": "r²SCAN+U", "program": "dft", "energy_above_hull_meV_per_atom": 4}, "notes_on_the_results": {"notes": ["By their coarse meshes of k-points, the list's energies can be several meV off.", "The crystal's structure is within 0.1 Å of space group R3.", "The crystal's relaxation began in space group R3 with 36 atoms in the primitive cell, and didn't keep that symmetry.", "The magnetic order is undecided, since the lowest states are too close to rank with confidence. One of them has opposed spins and no net moment, and the values are for another. Spins are opposed in all of the Fe2–Ti2 pairs at 2.89 Å and in all of the Cr–Fe2 pairs at 2.92 Å.", "No state is clearly lower than this one, of those found from 65 collinear starts. The list's distances and energies, per magnetic atom, are from rougher runs with fewer k-points, on the structure relaxed from parallel spins. With the two compared states relaxed and with the full k-points, this state lies 2.1 meV per magnetic atom below parallel spins. In the rougher runs, an opposed order at −1.3 meV per magnetic atom has a gap in r²SCAN+U that is 0.06 eV wider than parallel spins'. The list leaves out further states, from −1.3 up. The atoms that count as magnetic here are all of the Fe, all of the Cr and 1/3 of the Ti.", "The electrons with a U may settle in several states, and this is the lowest that a search found in this cell. The orbitals with a U have less symmetry than the starting structure, and the atoms were free to follow."]}}